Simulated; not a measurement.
{"property": "capture of carriers at a defect's level", "host": "wurtzite AlN", "formula": "AlN", "space_group": "P6_3mc", "defect": "Ca on a site of Al next to Mg on a site of Al", "symbol": "Ca_Al–Mg_Al", "level": "(0/-1)", "series": ["Capture at the levels of Ca_Al–Mg_Al in wurtzite AlN", "Capture at the (0/-1) level of Ca_Al in wurtzite AlN, alone and with a neighbouring defect", "Capture at the (0/-1) level of Mg_Al in wurtzite AlN, alone and with a neighbouring defect"], "method": "Every value is calculated by DFT, and not measured, in our plane-wave PAW DFT code. Each is under its method's name: the screened hybrid HSE06; DD-r²SCAN, which is r²SCAN with a share of 1/ε∞ = 0.236 of unscreened exact exchange; the middle-range hybrid HISS; or plain r²SCAN, whose gap is too narrow. The cell has 160 sites, on r²SCAN's lattice, with one mean-value k-point and smooth cutoffs centred on 480 eV (HSE06 and HISS) and 510 eV (DD-r²SCAN and r²SCAN). Each charge's start came from a search of many sites, shapes and spins in r²SCAN and HSE06, on an earlier build. HSE06 relaxed those starts. To find two states that a downhill path joins, one charge's structure is then given the other charge and relaxed. Each method relaxed both states at those spins, and followed each along the line through the minima, with closed shells kept unpolarised. Lower electronic states were searched for at both minima's structures, and not at the other points. The points take a looser SCF tolerance than the default, which moved a test's energy by under 0.2 meV. Where the carrier leaves its orbital on the defect, the difference of the two curves is extended as a straight line. Levels have Kumagai and Oba's correction (Phys. Rev. B 89, 195205), and count from that method's own band edges. The ions beyond the cell are added, as a second vibration that a point charge displaces, to the relaxation energies, Huang–Rhys factors, light, barriers and cross-sections. Cross-sections follow Alkauskas, Yan and Van de Walle (Phys. Rev. B 90, 075202), on each method's anharmonic curves. All take HSE06's electron–phonon coupling with the bands within 26 meV of the edge, uncorrected for the cell's charge, and a point charge's Sommerfeld factor at HSE06's harmonic mean mass. That analysis is by our own code. There is no spin–orbit coupling, dispersion term, vibrational entropy or narrowing of the gap by vibrations.", "lab_check": {"result": "This kind missed most of the marks that were set before it was compared with measurements. Only its levels passed. The figures are HSE06's, mostly for Si, Ge and GaN, and no gate oxide or silicon nitride was checked.", "levels": "Passed in HSE06 and DD-r²SCAN, and missed in the other two. 55 of 57 were found, and missed by 0.13 eV on average (10% of the gap), and by up to 0.67. DD-r²SCAN's missed by 0.13, HISS's by 0.18 and r²SCAN's by 0.28. Differences within a host missed by 0.14 eV, which is 90% of their mean size, though those over 0.2 eV had the right sign in 93% of pairs. The only three in oxides (Ga₂O₃ and ZnO) were all about 0.4 eV too shallow (34 to 71% of their depth). HSE06's gaps of GaN and AlN are 8% too narrow, and the other hybrids' 5 to 16% too wide. Oxides' gaps may be further off.", "relaxation_energies": "Missed. 20 were too large by 0.17 eV on average (53% of the measured mean), as an offset and not a factor, and the other hybrids' were larger still. In GaN about 0.07 eV of that comes from how the measured ones are defined. Changes within a host were good to 28%, and those over 0.1 eV had the right sign in 96% of pairs. Ten phonon energies were 37% too low, largely as they leave out the ions beyond the cell.", "light": "Missed. All 16 energies were too low, by 0.45 eV on average (17%; DD-r²SCAN's missed by 12% and HISS's by 11%) and by up to 1.3 in ZnO, though changes over 0.2 eV within a host all had the right sign. Ten widths in GaN were within 11% on average, but their order was unreliable.", "cross_sections": "Missed badly. 30 of 44 got a value. The 16 that release under three times their relaxation energy were off by a median factor of 10, and by up to 10⁵. The other 14 were off by a median factor of about 6,000, and by up to 10¹⁰ or more, nearly all too low, as were all 7 at attractive centres.", "barriers": "Missed. The cross-sections' own had a value for only 11, which missed by 0.02 eV on average, or as much as their size. Of the 16 classical barriers on the curves, 8 were under 0.1 eV, and the rest were 0.12 to 2.3 eV. So a high barrier or a small cross-section here doesn't show that the real capture is slow."}, "known_error": "A random sample, of 69 levels of 25 defects, was repeated in HSE06 in a cell about twice as large, at one k-point. In gaps over 2 eV the levels moved by 0.3% of the gap on average, the relaxation energies by 1.5% of their mean and the barriers by 5% of theirs. In narrower gaps those were 1.3%, 7% and 27%, the last mostly in a few cases. Cross-sections typically moved under twofold, but at worst by over 10⁵ (in Ge). By the later, fuller set of those repeats, about one in nine distances between the minima, and one in seven Huang–Rhys factors, moved by 10% or more. Searching 26 crossings in all coordinates changed their barriers by about 20% of their mean, and lowered 5 by over 0.1 eV. In a small cell, VASP's HSE06 repeated 172 sums of the two relaxation energies to 0.3% of their mean in the wider gaps, and to 0.5% in the narrower. In one more it ended in another electronic state, and was 55% higher. A barrier that rests on an extended curve is rough. Searching 61 defects again, with three times the random moves, found a lower state at 7 of their 183 stable charges (4%).", "definitions": "Q is the mass-weighted distance along the straight line from the higher charge's minimum (x = 0) to the lower's (x = 1). A charge's relaxation energy is its energy at the other's structure above its own minimum. Its phonon energy is from the cell's curvature along Q about that minimum, and its Huang–Rhys factor counts the phonons in its relaxation. A barrier on the curves is the least classical energy at which the two states meet, with the carrier at its band's edge. Tunnelling or a crossing off the line can make a real activation energy far lower, and a repulsive centre's field adds to it. Marcus's is (released − λ)²/4λ, for the mean relaxation energy λ, where the two are within twofold. A capture is inverted if it releases more than the final charge's relaxation energy. Light's energies are vertical ones, between the level and that band's edge. They're given where they lie in the gap and both charges keep the carrier on the defect, and don't show that it glows. A width is at half height, for a Gaussian. It takes one vibration along the line for all those in the cell, and so is narrower than they would give wherever soft and stiff ones both take part. A cross-section is for direct capture by many phonons alone, into one final structure, and is the coefficient over √(3kT/m), with the density-of-states mass. It leaves out capture through excited or hydrogen-like states, other vibrations, Auger capture and light, so a real one can be far larger. The carrier is taken to be in its band, though many oxides trap holes by themselves. A host's atom between the sites, with an empty site beside it, has sometimes just swung aside by about 1 Å, with its bonds whole. A small v is a vacancy.", "notes_with_values_in_HSE06_unless_they_name_another_method": ["Some of these results are doubtful; see the notes after them."], "band_gap_eV": {"HSE06": 5.59, "DD-r²SCAN": 6.65, "HISS": 6.62, "r²SCAN": 4.91}, "level_above_valence_band_eV": {"HSE06": 0.89, "DD-r²SCAN": 1.43, "HISS": 1.34, "r²SCAN": 0.46}, "distance_between_the_minima_u½Å": {"HSE06": 1.46, "DD-r²SCAN": 1.48, "HISS": 1.48, "r²SCAN": 1.28}, "longest_move_of_an_atom_Å": {"HSE06": 0.14, "DD-r²SCAN": 0.14, "HISS": 0.14, "r²SCAN": 0.12}, "part_of_each_relaxation_energy_from_ions_beyond_the_cell_eV": 0.2, "states": [{"charge": 0, "net_spin_μB": 2, "structure_in_HSE06": "One Ca lies on a 4-fold site of Al, with 5 N at 2.17 to 2.82 Å. One Mg lies on a 4-fold site of Al, with 4 N at 1.99 to 2.09 Å. Those two atoms are 3.05 Å apart.", "relaxation_energy_eV": {"HSE06": 0.66, "DD-r²SCAN": 0.81, "HISS": 0.89, "r²SCAN": 0.38}, "phonon_energy_meV": {"HSE06": 46, "DD-r²SCAN": 49, "HISS": 51, "r²SCAN": 38}, "Huang_Rhys_factor": {"HSE06": 12.0, "DD-r²SCAN": 14.0, "HISS": 15.0, "r²SCAN": 6.6}}, {"charge": -1, "net_spin_μB": 1, "structure_in_HSE06": "One Ca lies on a 4-fold site of Al, with 5 N at 2.18 to 2.89 Å. One Mg lies on a 4-fold site of Al, with 4 N at 1.99 to 2.08 Å. Those two atoms are 3.06 Å apart.", "relaxation_energy_eV": {"HSE06": 0.78, "DD-r²SCAN": 0.87, "HISS": 0.93, "r²SCAN": 0.55}, "phonon_energy_meV": {"HSE06": 50, "DD-r²SCAN": 52, "HISS": 54, "r²SCAN": 46}, "Huang_Rhys_factor": {"HSE06": 14.0, "DD-r²SCAN": 15.0, "HISS": 15.0, "r²SCAN": 9.6}}], "electron_capture": {"reaction": "Ca_Al–Mg_Al(0) + e⁻ → Ca_Al–Mg_Al(-1)", "centre": "neutral", "energy_released_eV": {"HSE06": 4.7, "DD-r²SCAN": 5.22, "HISS": 5.28, "r²SCAN": 4.45}, "barrier_rests_on_an_extended_curve_in": "HSE06, DD-r²SCAN, HISS and r²SCAN", "barrier_on_the_curves_eV": {"HSE06": "over 2.5", "DD-r²SCAN": "over 2.5", "HISS": "over 2.5", "r²SCAN": "over 2.5"}, "Marcus's_barrier_eV": {"HSE06": "over 2.5", "DD-r²SCAN": "over 2.5", "HISS": "over 2.5", "r²SCAN": "over 2.5"}, "emitted_light_eV": {"HSE06": 3.92, "DD-r²SCAN": 4.34, "HISS": 4.35, "r²SCAN": 3.89}, "its_width_at_0_K_eV": {"HSE06": 0.51, "DD-r²SCAN": 0.55, "HISS": 0.58, "r²SCAN": 0.45}, "absorbed_light_that_frees_the_carrier_eV": {"HSE06": 5.36, "DD-r²SCAN": 6.03, "HISS": 6.17, "r²SCAN": 4.83}, "doubts_on_the_cross_section": "In HSE06 the capture releases over three times its relaxation energy, where one vibration gives far too little, and other routes usually take over.", "direct_multiphonon_cross_section_at_300_K_cm²": {"HSE06": "under 1e-24", "DD-r²SCAN": "under 1e-24", "HISS": "under 1e-24", "r²SCAN": "under 1e-24"}, "in_HSE06": {"coupling_eV_per_u½Å": 0.0024, "coupling_taken_at": "Ca_Al–Mg_Al(0)", "Sommerfeld_factor_at_300_K": 1.0}}, "hole_capture": {"reaction": "Ca_Al–Mg_Al(-1) + h⁺ → Ca_Al–Mg_Al(0)", "centre": "attractive", "energy_released_eV": {"HSE06": 0.89, "DD-r²SCAN": 1.43, "HISS": 1.34, "r²SCAN": 0.46}, "barrier_rests_on_an_extended_curve_in": "HSE06, DD-r²SCAN, HISS and r²SCAN", "barrier_on_the_curves_eV": {"HSE06": 0.02, "HISS": 0.06, "r²SCAN": 0.01}, "Marcus's_barrier_eV": {"HSE06": 0.01, "DD-r²SCAN": 0.1, "HISS": 0.05, "r²SCAN": 0.0}, "emitted_light_eV": {"HSE06": 0.23, "DD-r²SCAN": 0.62, "HISS": 0.45, "r²SCAN": 0.08}, "absorbed_light_that_frees_the_carrier_eV": {"HSE06": 1.68, "DD-r²SCAN": 2.3, "HISS": 2.27, "r²SCAN": 1.01}, "doubts_on_the_cross_section": "A value over 2.7e-14 cm² passes what s-wave scattering allows at 300 K, so it only shows that the capture is very fast.", "direct_multiphonon_cross_section_at_300_K_cm²": {"HSE06": 1.6e-13, "DD-r²SCAN": 1.5e-14, "HISS": 5.7e-14, "r²SCAN": 1.8e-13}, "its_range_among_the_hybrids_in_decades": 1.0, "in_HSE06": {"coupling_eV_per_u½Å": 0.045, "coupling_taken_at": "Ca_Al–Mg_Al(0)", "Sommerfeld_factor_at_300_K": 16.0, "coefficient_at_300_K_cm³_per_s": 1.5e-06, "cross_section_cm²": {"150 K": 3.1e-13, "450 K": 1.1e-13}, "its_activation_energy_near_300_K_eV": -0.02}}, "agreement_between_methods": {"the_level_lies": {"in the gap's lower half": "HSE06, DD-r²SCAN, HISS and r²SCAN"}, "the_lower_barrier_on_the_curves_is": {"the hole's": "HSE06, DD-r²SCAN, HISS and r²SCAN"}, "the_electron's_capture_is": {"inverted": "HSE06, DD-r²SCAN, HISS and r²SCAN"}, "the_hole's_capture_is": {"inverted": "HSE06, DD-r²SCAN, HISS and r²SCAN"}, "range_of_λ_among_the_hybrids_as_percent_of_its_mean": 23}, "atoms_in_HSE06": {"orbital_that_takes_the_carrier": "By Löwdin's projections at x = 0.5 and one k-point, which can make like atoms differ, it has 61% on N6 (mostly p), 6% on N10 (mostly p) and 5% on N9 (mostly p), and 4% on the half of the atoms that is furthest from the defect.", "bonds_and_near_distances_that_change_most_Å_from_0_to_-1": ["Al1–N6 1.947 → 1.850", "Al2–N6 1.902 → 1.825", "Al3–N6 1.899 → 1.822", "N3–Ca1 2.819 → 2.894", "N6–Ca1 2.231 → 2.181", "N8–Al2 1.871 → 1.908"], "columns": "atom | place at x = 0, in Å from the defect's middle | move to x = 1, in Å | moments at x = 0 and 1, in μB | Bader charges likewise", "nearest_atoms": ["Ca1 | -0.80 -0.43 1.23 | 0.08 -0.02 0.05 | 0.14 0.07 | 1.46 1.44", "Mg1 | 0.80 0.43 -1.23 | -0.01 0.00 0.00 | 0.02 0.01 | 1.68 1.68", "N1 | 2.45 -0.57 -1.70 | 0.00 0.00 -0.01 | 0.02 0.01 | -2.45 -2.46", "N2 | 0.76 2.37 -1.70 | 0.00 0.01 -0.01 | 0.02 0.01 | -2.45 -2.46", "N3 | -0.92 -0.56 -1.59 | 0.00 0.00 -0.02 | 0.01 0.00 | -2.45 -2.46", "N4 | 1.10 0.61 0.84 | 0.04 0.02 -0.02 | 0.67 0.67 | -1.75 -1.75", "N5 | -0.79 -2.54 0.76 | 0.00 -0.03 -0.01 | 0.02 0.01 | -2.37 -2.39", "N6 | -2.70 0.62 0.70 | 0.12 -0.07 0.05 | 0.65 0.01 | -1.80 -2.39", "N7 | -0.79 -0.47 3.48 | 0.01 -0.01 0.06 | 0.01 0.00 | -2.39 -2.40", "Al1 | -2.43 0.43 -1.21 | 0.01 -0.01 0.13 | 0.02 0.00 | 2.48 2.48", "Al2 | -2.39 2.33 1.47 | -0.02 -0.09 -0.04 | 0.02 0.00 | 2.48 2.48", "Al3 | -4.01 -0.53 1.47 | 0.07 0.06 -0.04 | 0.02 0.00 | 2.48 2.48", "N8 | -0.80 3.09 0.85 | -0.01 0.01 0.00 | 0.00 0.00 | -2.48 -2.49", "N9 | -3.93 3.14 0.83 | 0.00 0.02 0.01 | 0.05 0.00 | -2.45 -2.49", "N10 | -5.48 0.42 0.83 | -0.02 -0.01 0.01 | 0.06 0.01 | -2.44 -2.48"]}, "curves_in_HSE06": {"columns": "x | Q in u½Å | the cell's energy in eV above its own minimum, of Ca_Al–Mg_Al(0) | of Ca_Al–Mg_Al(-1). Brackets mark a point that the curve leaves out, as one charge's electrons are changing their state there or before it, and a dash one that wasn't obtained.", "points": ["-2.25 | -3.29 | 2.583 | –", "-1.63 | -2.38 | 1.389 | –", "-1.05 | -1.54 | 0.595 | –", "-0.51 | -0.75 | 0.142 | (1.149)", "0.00 | 0.00 | 0.000 | 0.585", "0.25 | 0.37 | 0.034 | 0.338", "0.50 | 0.73 | 0.132 | 0.153", "0.75 | 1.10 | 0.286 | 0.039", "1.00 | 1.46 | (0.459) | 0.000", "1.48 | 2.16 | (0.684) | 0.146", "1.96 | 2.87 | – | 0.607", "2.45 | 3.59 | – | 1.405", "2.96 | 4.33 | – | 2.604"]}, "host_crystal": {"primitive_cell_Å": ["3.1071 0.0000 0.0000", "-1.5536 2.6908 0.0000", "0.0000 0.0000 4.9789"], "supercell_matrix": [[-4, 0, 0], [1, -2, 2], [2, 5, 0]], "nearest_image_Å": 12.4, "means_over_directions_in_r²SCAN": {"optical_permittivity": 4.24, "static_permittivity": 8.23, "mean_longitudinal_optical_phonon_meV": 113}, "masses_of_one_band_and_valley_in_HSE06": {"electron": {"density_of_states": 0.3, "harmonic_mean": 0.3}, "hole": {"density_of_states": 1.6, "harmonic_mean": 0.64}}}, "notes_on_the_results": {"notes_with_values_in_HSE06_unless_they_name_another_method": ["In the search for starts Ca_Al–Mg_Al(0) had another spin within 0.1 eV, so its spin is undecided.", "When the lowest Ca_Al–Mg_Al(0) was given an electron, it relaxed to a state 0.08 eV above the lowest Ca_Al–Mg_Al(-1).", "In HSE06 the carrier changes its orbital on the defect between the minima. The curves keep to one orbital, so barriers beyond that change are less sure."]}, "run_times": ["HSE06 relaxation and search for lower electronic states in our DFT code, 4 runs (160 atoms): 19 to 39 s each on one H100.", "HSE06 in our DFT code: both charges' relaxations, the points of both curves, and the searches for lower electronic states (160 atoms): 141 s on one H100.", "HSE06 relaxation of the perfect supercell, and band edges in the primitive cell, in our DFT code (160 atoms): 16 s on one H200.", "HSE06 electron–phonon couplings with the band edges in our DFT code (160 atoms): 107 s on one H100.", "DD-r²SCAN in our DFT code: both charges' relaxations, the points of both curves, and the searches for lower electronic states (160 atoms): 185 s on one H100.", "DD-r²SCAN relaxation of the perfect supercell, and band edges in the primitive cell, in our DFT code (160 atoms): 17 s on one H200.", "HISS in our DFT code: both charges' relaxations, the points of both curves, and the searches for lower electronic states (160 atoms): 195 s on one H100.", "HISS relaxation of the perfect supercell, and band edges in the primitive cell, in our DFT code (160 atoms): 34 s on one H200.", "r²SCAN in our DFT code: both charges' relaxations, the points of both curves, and the searches for lower electronic states (160 atoms): 568 s on 32 vCPUs (Intel Xeon 6975P-C).", "r²SCAN relaxation of the perfect supercell, and band edges in the primitive cell, in our DFT code (160 atoms): 12 s on one H200."]}